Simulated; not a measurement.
{"material": "amorphous Si₆₉Ti₁₃B₁₁Al₇ oxide", "nominal_atomic_percent": {"Al": 2.41, "B": 3.78, "O": 65.64, "Si": 23.71, "Ti": 4.47}, "how_its_cells_were_made": "The learned potential PET-MAD-S 1.6 cooled 6 melts of about 100 atoms (starting temperature 4100 to 4500 K) at 110 to 120 K/ps, with its pressure corrected to DFT's, to 45% of their starting temperature, and then to 300 K in a few ps. VASP, in r²SCAN+rVV10 without spin, then relaxed each glass's atoms and volume at 0 K. Springs kept the hot anions from pairing. So fast a quench leaves more disorder than a real glass has, and the composition may really crystallise or unmix.", "cell": "Number 4 of 6. One cell's values scatter about the glass's.", "atoms_in_the_cell": {"Al": 2, "B": 4, "O": 65, "Si": 24, "Ti": 4}, "structure": {"method": "A learned potential's quench, last relaxed in r²SCAN+rVV10 by our DFT code.", "cubic_cell_side_angstrom": 11.059, "positions_angstrom": {"Al": [[7.96, 1.76, 2.48], [8.27, 6.62, 4.15]], "B": [[6.83, 4.01, 5.94], [5.59, 2.73, 8.93], [5.49, 1.08, 2.04], [6.47, 10.05, 7.54]], "O": [[10.41, 9.27, 7.12], [5.77, 4.03, 9.3], [2.93, 7.37, 10.52], [9.51, 5.36, 3.54], [6.88, 9.38, 2.59], [3.26, 6.65, 2.01], [9.2, 5.58, 7.72], [6.67, 7.41, 4.27], [6.2, 1.72, 9.61], [1.18, 9.05, 0.38], [0.1, 4.58, 1.44], [5.1, 9.82, 4.41], [7.4, 2.84, 6.39], [4.95, 6.53, 8.75], [0.84, 3.2, 10.6], [4.9, 5.7, 0.14], [0.75, 0.41, 10.81], [7.59, 5.15, 5.62], [2.74, 6.98, 4.56], [9.23, 0.88, 6.24], [0.54, 6.58, 0.21], [5.95, 0.01, 6.84], [2.64, 3.97, 8.79], [0.71, 7.03, 2.82], [7.66, 10.74, 10.24], [5.48, 4.08, 5.87], [4.4, 1.88, 2.13], [2.92, 3.44, 6.26], [10.08, 9.85, 4.33], [8.16, 3.23, 3.35], [2.36, 4.94, 0.19], [7.23, 6.06, 9.9], [7.81, 1.9, 0.75], [1.44, 1.68, 8.67], [1.85, 8.38, 6.58], [2.62, 5.93, 7.01], [9.34, 9.7, 1.62], [5.71, 9.1, 8.18], [4.82, 2.42, 7.84], [5.74, 0.42, 0.85], [7.48, 9.95, 5.03], [9.28, 0.84, 3.01], [0.79, 7.87, 8.98], [6.98, 7.06, 7.29], [7.87, 9.93, 7.59], [1.43, 10.25, 8.42], [9.72, 3.45, 5.51], [1.93, 2.5, 1.93], [0.55, 4.4, 7.2], [0.53, 10.7, 2.33], [9.02, 8.15, 9.6], [10.76, 5.03, 9.6], [2.8, 0.06, 1.22], [10.12, 0.15, 8.97], [6.39, 1.05, 3.11], [9.56, 3.0, 8.01], [8.84, 7.51, 2.71], [1.94, 4.77, 3.32], [4.6, 1.65, 5.29], [3.25, 2.16, 10.7], [9.01, 7.23, 5.62], [9.19, 6.25, 0.51], [10.92, 3.07, 3.39], [7.42, 8.09, 0.5], [4.44, 7.66, 6.43]], "Si": [[0.65, 0.37, 9.19], [1.32, 10.55, 0.94], [8.25, 7.1, 10.57], [2.91, 7.24, 6.14], [5.7, 5.55, 9.8], [5.5, 7.57, 7.65], [4.44, 2.88, 6.33], [2.09, 2.75, 9.71], [10.08, 10.55, 2.84], [9.01, 2.47, 6.57], [1.05, 3.68, 2.52], [3.1, 1.67, 1.19], [0.71, 4.84, 10.91], [8.09, 8.7, 1.81], [9.55, 3.74, 3.93], [10.3, 4.47, 8.17], [6.49, 8.98, 4.11], [0.83, 8.91, 7.72], [1.35, 7.77, 10.49], [2.16, 4.43, 7.3], [3.39, 6.17, 0.46], [8.25, 6.3, 6.67], [2.17, 6.38, 3.18], [6.88, 0.98, 10.88]], "Ti": [[10.3, 6.34, 1.95], [8.84, 9.94, 9.17], [9.23, 10.12, 5.9], [5.78, 0.31, 5.06]]}}, "density": {"method": "The volume that VASP's r²SCAN+rVV10 gave after the learned potential's quench.", "known_error": "It was 4% from the measured density (root mean square) in 45 oxide glasses and dense films.", "g_per_cm3": 2.46}, "thermal_conductivity": {"method": "Calculated by the harmonic theory of Allen and Feldman, in r²SCAN+rVV10 without spin, by our plane-wave PAW DFT code. That relaxed the cell's atoms again at its volume, to 0.003 eV/Å, and found its force constants by perturbation theory, at 500 eV and Γ. They were interpolated to 4×4×4 wavevectors, with the long-ranged forces of the Born charges. A mode's diffusivity sums its couplings to the others by the heat flux, and we gave that sum's delta function a Gaussian's standard deviation of 1.6 meV, which is four spacings of the lower half of the modes. The modes have Bose–Einstein statistics, and the structure is frozen at every temperature. Anharmonicity, the long free paths of sound waves, any electrons' heat and a film's interfaces are left out.", "known_error": "It usually reads low, and it failed its check on films. For about 55 bulk oxide glasses at room temperature, it gave a median 0.8 of the measured value, and 0.65 to 1.1 for eight in ten. About a quarter of those were measured as diffusivities, which we multiplied by our own heat capacities. For 19 oxide and nitride films the median was 0.8 too, but that range was 0.5 to 1.6, and it predicted the changes between one laboratory's films no better than assuming none. In–Zn and In–Ga–Zn oxides read 0.45 to 0.75, and no oxide of Hf or Zr could be checked. Other temperatures are nearly unchecked, and the cold values can be much lower still, as Si₃N₄'s was at 100 K.", "at_300_k_w_per_m_k": 0.833, "along_x_y_and_z_at_300_k_w_per_m_k": [0.773, 0.858, 0.868], "by_temperature_w_per_m_k": {"100 K": 0.408, "150 K": 0.571, "200 K": 0.685, "250 K": 0.769, "300 K": 0.833, "400 K": 0.922, "500 K": 0.978, "600 K": 1.02}}, "dielectric_response": {"method": "Perturbation theory in r²SCAN+rVV10 by our DFT code, on a shifted 2×2×2 mesh, with the ions' part from the harmonic modes at Γ. One soft mode can dominate that part in a cell.", "known_error": "These weren't themselves checked against measurements. In 356 oxide cells both constants were a median 2% above those of a method in VASP, whose static constant erred by about 25% against measured oxides. That one was 1.6 to 1.8 times too high for five of nine films with much La or Zr, and only 0.4 to 0.6 of the four highest measured constants, those of Nb₂O₅, SrTa₂O₆, LaLuO₃ and a bismuth borate.", "electronic_dielectric_constant": 2.48, "static_dielectric_constant": 5.21, "mean_born_charges_e": {"Al": 2.61, "B": 2.33, "O": -1.7, "Si": 3.35, "Ti": 3.96}}, "run_times": ["r²SCAN+rVV10 relaxation, perturbation theory with a field and Allen–Feldman sums in our DFT code (99 atoms): 476 s on 16 vCPUs (AMD EPYC)."]}